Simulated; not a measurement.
{"material": "amorphous SiO₂/largely crystalline HfO₂ with an oxide layer of 75% Dy and 25% Sn", "family": "dipole layers between amorphous silica and largely crystalline hafnia", "design": {"dopant": "Dy", "codopant": "Sn", "share": 25}, "added_cations_1e14_per_cm2": {"Dy": 5.44, "Sn": 1.81}, "method": "Learned potentials made this structure. NEP89 quenched the two films, and PET-MAD relaxed them, and then, with every mass set to 25 u, melted the middle of the stack at 5000 K, held it at 3200 K for 4.5 ps, cooled it to 1400 K in 9 ps and then to 100 K, and relaxed it. r²SCAN in our DFT code at 500 eV (PAW, Γ point, dipole correction) then relaxed it for up to 12 steps, towards 0.12 eV/Å. Atoms tagged 0 stayed where the potentials put them, and those tagged 2 moved as one body. The undoped stacks' and crystalline oxides' values were calculated beforehand in our DFT code, with the same PAW files. A threshold shift is the vacuum step of a blank, which is the same stack with a layer of HfO₂, less this stack's. The learned potential is poor for open 4f shells, so it melted Y in place of Dy, and only the DFT relaxation tells the two apart. There Dy is trivalent, with its 4f electrons held in the core, so their levels are left out of the gap.", "check_against_measurements": "This method missed its check: for six elements, differences between mean shifts were 0.32 V off, where 0.25 was allowed and predicting no change gives 0.44. That supports a large change's direction, and not its size. The other quantities are unchecked. Measured with Dy alone, in other stacks: about −0.25 V from a 1 nm cap, of which an unknown share reached the interface (Van Elshocht et al., Journal of Vacuum Science and Technology B 27, 209, 2009). No measured shift was compared for Sn.", "limits": "There is no silicon channel, gate metal or fixed charge, and the layer was put at the interface by hand. The potentials have no explicit long-range electrostatics. PET-MAD's energies favour large dipoles more than r²SCAN's do, so it probably exaggerates differences between layers. The slab's free faces can set its gap. The melt's height is fixed by an assumed volume for each oxide, which the added thickness mostly repeats.", "note": "This is one small glass. Its step scatters from glass to glass by 0.6 to 1.2 V, depending on the layer, so only the mean of many is a prediction. A state's shares are as our DFT code divides it among the atoms, and another division would give other shares.", "caution": "Some of these results are doubtful; see the notes after them.", "zero_of_the_shifts": "The blank only adds HfO₂ to HfO₂, which should shift nothing, yet its vacuum step lies 0.26 ± 0.05 V from that of the stack with no layer, for an unknown cause. So the zero of these shifts is unsure by about that much, and those from the blank were mostly more negative than the measured ones. This layer's mean shift is negative from the blank and positive from the stack with no layer, so the calculation doesn't show which way it moves a threshold.", "threshold_shift_of_all_cells_V": {"mean": -0.245, "standard_error": 0.073, "cells": 123, "mean_from_the_stack_with_no_layer": 0.01}, "r2SCAN": {"vacuum_step_hafnia_less_silica_eV": -1.145, "slab_gap_eV": 4.246, "highest_filled_state_shares": {"O": 0.95, "Si": 0.03, "Hf": 0.01, "Dy": 0.01, "Sn": 0.0}, "lowest_empty_state_shares": {"O": 0.4, "Si": 0.0, "Hf": 0.59, "Dy": 0.0, "Sn": 0.01}, "threshold_shift_V": 0.129, "largest_force_left_eV_per_angstrom": 0.279, "dopants": {"Dy": {"effective_coordination_number": 6.14, "oxygen_bond_angstrom": 2.284, "share_of_its_oxygens_on_Si": 0.23, "share_of_its_oxygens_on_Hf": 0.83}, "Sn": {"effective_coordination_number": 5.42, "oxygen_bond_angstrom": 2.028, "share_of_its_oxygens_on_Si": 0.27, "share_of_its_oxygens_on_Hf": 0.64}}, "Si_O_Si_bridges": 42, "oxygens_on_one_Si": 12, "O_O_bonds": 0}, "structure_from_the_learned_potentials": {"cell_angstrom": [10.5, 10.5, 29.0], "elements": "O Si O O O Si Si Si Si O O Si O O O O Si O O O O O O Si O Si O O O O O Si O O O O Si O O Si O O Si O Si Si O O O Si Si Si Si O Si Si O Si O O O Si Si O O O O O O O O O O Hf O O O Hf Hf Hf O O O Hf O O O O Hf Hf Hf Hf O Hf Hf O O O O O Hf Hf O O O Hf Hf Hf O O O O O O O Hf O O O O O O O Hf O O Hf Hf Hf O O Hf O O O O Hf O O O O O O Hf Dy O O Dy O Sn O Dy O Dy O Sn O O Dy O Dy O O O O", "tags": "100111011111110000011000110101110111101010111000010100011101000001110001222211122121211111112122112221212221222211121112211212122111221122112212111111111111111111111", "positions_angstrom": [[6.299, 0.274, 14.199], [4.524, 10.298, 5.767], [1.972, 4.996, 6.313], [3.943, 0.104, 9.983], [2.23, 5.718, 10.837], [2.094, 2.212, 11.023], [3.104, 3.962, 6.884], [8.4, 7.016, 11.726], [8.244, 8.163, 14.385], [0.682, 9.021, 10.184], [8.383, 5.565, 12.482], [2.476, 8.049, 14.4], [2.825, 1.164, 12.093], [10.296, 0.57, 12.028], [4.598, 0.019, 7.405], [3.506, 0.895, 5.104], [0.924, 6.164, 6.778], [7.426, 4.479, 6.16], [9.435, 8.549, 8.477], [0.562, 5.638, 13.058], [8.916, 8.037, 12.889], [1.912, 10.171, 6.709], [0.801, 6.593, 8.348], [9.848, 1.529, 6.112], [2.153, 7.593, 12.871], [7.764, 4.087, 12.221], [3.828, 8.836, 5.543], [1.269, 1.19, 10.005], [4.62, 3.964, 6.216], [0.941, 2.934, 11.912], [4.692, 5.934, 10.193], [10.457, 7.701, 9.389], [3.237, 8.404, 8.062], [8.857, 2.882, 12.416], [7.006, 6.425, 9.057], [3.138, 5.159, 13.321], [4.282, 0.406, 11.604], [7.57, 10.186, 7.361], [9.163, 1.743, 16.92], [2.565, 8.672, 6.587], [0.192, 1.999, 14.216], [9.697, 3.078, 6.518], [10.237, 2.1, 12.636], [6.855, 7.41, 11.285], [5.855, 7.139, 9.979], [2.15, 1.126, 5.987], [9.974, 0.565, 7.425], [9.91, 5.659, 6.395], [6.497, 2.114, 6.748], [3.385, 4.911, 9.961], [7.138, 0.727, 6.177], [0.134, 0.074, 10.485], [8.919, 4.444, 6.866], [8.658, 4.427, 8.485], [4.135, 9.626, 8.69], [7.286, 4.835, 9.222], [5.296, 8.534, 9.355], [2.068, 5.973, 12.464], [6.092, 4.233, 8.363], [2.721, 9.636, 14.631], [2.488, 2.455, 6.883], [8.942, 10.105, 8.243], [6.124, 3.7, 6.819], [1.508, 7.546, 6.105], [8.492, 1.073, 5.332], [7.266, 4.168, 10.682], [9.164, 0.212, 9.747], [9.537, 6.956, 10.525], [3.309, 4.565, 8.349], [6.03, 0.002, 5.231], [0.724, 1.404, 5.254], [3.146, 3.331, 10.496], [3.616, 2.656, 22.078], [5.366, 3.772, 22.359], [0.119, 5.182, 21.877], [5.359, 5.143, 23.828], [10.319, 6.447, 17.908], [8.914, 7.853, 18.512], [6.999, 5.443, 19.774], [7.118, 1.189, 23.469], [7.116, 10.433, 21.887], [1.596, 1.147, 19.603], [1.865, 10.393, 23.841], [5.171, 9.074, 14.342], [7.113, 7.906, 22.07], [5.366, 9.651, 20.061], [7.444, 9.338, 18.16], [3.67, 6.624, 17.789], [3.432, 10.474, 19.699], [8.7, 2.649, 18.671], [0.123, 5.27, 19.646], [3.66, 5.472, 19.536], [3.604, 5.183, 21.878], [2.154, 2.705, 18.463], [8.869, 3.771, 22.362], [8.862, 5.146, 23.829], [1.91, 3.948, 20.142], [5.4, 6.644, 19.792], [8.871, 10.394, 23.839], [5.366, 10.394, 23.842], [5.363, 9.024, 22.369], [7.251, 10.48, 19.78], [3.613, 10.432, 21.885], [3.492, 4.124, 17.919], [0.118, 2.656, 22.08], [3.609, 6.434, 23.463], [1.866, 3.774, 22.366], [0.151, 10.3, 19.809], [0.118, 10.434, 21.881], [0.112, 7.908, 22.073], [5.37, 2.336, 23.889], [1.858, 7.586, 23.892], [8.864, 3.972, 20.241], [8.735, 6.834, 15.288], [6.434, 2.278, 15.869], [3.617, 1.187, 23.469], [1.666, 1.927, 16.597], [7.42, 4.201, 18.042], [1.354, 7.403, 15.451], [1.869, 2.336, 23.896], [5.364, 7.584, 23.891], [3.345, 9.297, 18.169], [5.415, 4.084, 20.058], [7.111, 6.437, 23.458], [6.897, 1.549, 18.585], [7.109, 5.182, 21.873], [7.491, 5.378, 16.298], [8.864, 9.024, 22.365], [0.118, 1.185, 23.469], [1.823, 9.204, 20.296], [3.903, 7.4, 14.871], [0.052, 5.882, 14.901], [7.12, 2.657, 22.075], [8.859, 7.586, 23.89], [9.068, 1.135, 19.895], [1.813, 6.418, 19.676], [1.862, 9.024, 22.366], [3.611, 7.907, 22.079], [1.307, 4.536, 15.695], [3.941, 2.666, 14.728], [1.863, 5.144, 23.839], [8.867, 2.337, 23.896], [8.852, 9.128, 20.258], [0.112, 6.438, 23.463], [7.352, 0.29, 16.236], [10.48, 9.151, 18.182], [9.167, 4.381, 15.573], [5.265, 8.18, 18.005], [6.618, 3.839, 13.317], [0.007, 2.953, 16.073], [3.916, 1.631, 18.659], [5.435, 3.002, 17.647], [5.333, 1.577, 11.963], [1.775, 7.757, 17.884], [6.671, 7.824, 14.218], [5.732, 2.173, 13.919], [5.65, 4.929, 16.077], [7.278, 6.734, 17.79], [3.583, 5.102, 15.398], [4.482, 9.582, 12.469], [2.351, 1.258, 14.531], [5.503, 9.466, 16.283], [8.838, 6.483, 19.98], [0.1, 3.595, 18.234], [8.676, 9.443, 15.199]]}, "structure_after_r2SCAN": {"cell_angstrom": [10.5, 10.5, 29.0], "elements": "O Si O O O Si Si Si Si O O Si O O O O Si O O O O O O Si O Si O O O O O Si O O O O Si O O Si O O Si O Si Si O O O Si Si Si Si O Si Si O Si O O O Si Si O O O O O O O O O O Hf O O O Hf Hf Hf O O O Hf O O O O Hf Hf Hf Hf O Hf Hf O O O O O Hf Hf O O O Hf Hf Hf O O O O O O O Hf O O O O O O O Hf O O Hf Hf Hf O O Hf O O O O Hf O O O O O O Hf Dy O O Dy O Sn O Dy O Dy O Sn O O Dy O Dy O O O O", "tags": "100111011111110000011000110101110111101010111000010100011101000001110001222211122121211111112122112221212221222211121112211212122111221122112212111111111111111111111", "positions_angstrom": [[6.653, 0.046, 13.897], [4.524, 10.298, 5.767], [1.972, 4.996, 6.313], [3.974, 0.173, 9.906], [2.235, 5.576, 10.834], [2.141, 2.202, 10.871], [3.104, 3.962, 6.884], [8.435, 6.974, 11.622], [8.236, 7.714, 14.323], [0.778, 9.003, 10.073], [8.498, 5.475, 12.246], [2.662, 7.781, 14.366], [2.898, 1.215, 11.981], [10.43, 0.489, 11.892], [4.598, 0.019, 7.405], [3.506, 0.895, 5.104], [0.924, 6.164, 6.778], [7.426, 4.479, 6.16], [9.435, 8.549, 8.477], [0.63, 5.526, 13.127], [8.897, 7.933, 12.844], [1.912, 10.171, 6.709], [0.801, 6.593, 8.348], [9.848, 1.529, 6.112], [2.398, 7.347, 12.831], [7.858, 4.015, 12.117], [3.828, 8.836, 5.543], [1.36, 1.149, 9.851], [4.62, 3.964, 6.216], [0.932, 2.926, 11.67], [4.698, 5.931, 10.181], [10.492, 7.703, 9.342], [3.237, 8.404, 8.062], [8.891, 2.749, 12.272], [7.014, 6.406, 9.053], [3.178, 4.864, 13.283], [4.348, 0.487, 11.482], [7.57, 10.186, 7.361], [9.35, 1.2, 16.647], [2.565, 8.672, 6.587], [0.356, 1.801, 13.962], [9.697, 3.078, 6.518], [10.318, 2.027, 12.447], [6.872, 7.388, 11.253], [5.854, 7.128, 9.964], [2.15, 1.126, 5.987], [9.974, 0.565, 7.425], [9.91, 5.659, 6.395], [6.497, 2.114, 6.748], [3.422, 4.874, 9.947], [7.138, 0.727, 6.177], [0.226, 0.043, 10.351], [8.919, 4.444, 6.866], [8.658, 4.427, 8.485], [4.135, 9.626, 8.69], [7.284, 4.813, 9.221], [5.29, 8.536, 9.368], [2.119, 5.745, 12.478], [6.092, 4.233, 8.363], [2.867, 9.372, 14.494], [2.488, 2.455, 6.883], [8.942, 10.105, 8.243], [6.124, 3.7, 6.819], [1.508, 7.546, 6.105], [8.492, 1.073, 5.332], [7.206, 4.055, 10.64], [9.207, 0.21, 9.729], [9.583, 6.965, 10.462], [3.309, 4.565, 8.349], [6.03, 0.002, 5.231], [0.724, 1.404, 5.254], [3.258, 3.269, 10.412], [3.572, 2.172, 21.586], [5.323, 3.289, 21.867], [0.076, 4.699, 21.385], [5.316, 4.66, 23.336], [10.357, 6.017, 17.288], [8.836, 7.396, 17.871], [6.967, 4.996, 19.241], [7.075, 0.706, 22.977], [7.073, 9.949, 21.395], [1.568, 0.65, 19.186], [1.822, 9.909, 23.349], [5.25, 9.023, 14.14], [7.07, 7.423, 21.578], [5.321, 9.152, 19.632], [7.32, 8.806, 17.699], [3.58, 6.188, 17.401], [3.425, 9.983, 19.236], [8.641, 2.184, 18.267], [0.077, 4.823, 19.188], [3.675, 5.013, 19.13], [3.561, 4.7, 21.386], [2.18, 2.243, 18.151], [8.826, 3.287, 21.87], [8.819, 4.662, 23.337], [1.87, 3.48, 19.743], [5.386, 6.212, 19.243], [8.828, 9.91, 23.347], [5.323, 9.91, 23.35], [5.32, 8.54, 21.877], [7.18, 9.96, 19.304], [3.57, 9.948, 21.393], [3.488, 3.677, 17.554], [0.075, 2.172, 21.588], [3.566, 5.951, 22.971], [1.823, 3.29, 21.874], [0.061, 9.867, 19.333], [0.074, 9.95, 21.389], [0.069, 7.424, 21.581], [5.326, 1.852, 23.397], [1.815, 7.103, 23.4], [8.821, 3.529, 19.784], [8.629, 6.224, 14.907], [6.976, 2.228, 15.492], [3.574, 0.703, 22.977], [1.733, 1.483, 16.304], [7.332, 3.673, 17.639], [1.567, 7.055, 15.359], [1.826, 1.852, 23.404], [5.321, 7.1, 23.399], [3.393, 8.872, 17.665], [5.366, 3.648, 19.612], [7.068, 5.953, 22.966], [6.891, 1.019, 18.044], [7.066, 4.698, 21.381], [7.386, 4.608, 15.732], [8.821, 8.54, 21.873], [0.075, 0.701, 22.977], [1.77, 8.698, 19.762], [4.119, 7.244, 14.909], [0.094, 5.578, 15.017], [7.077, 2.174, 21.583], [8.816, 7.102, 23.398], [8.973, 0.668, 19.493], [1.761, 5.923, 19.292], [1.819, 8.54, 21.874], [3.568, 7.423, 21.587], [1.368, 4.14, 15.559], [4.311, 1.956, 14.808], [1.82, 4.66, 23.348], [8.824, 1.853, 23.404], [8.789, 8.64, 19.75], [0.069, 5.954, 22.971], [7.559, -0.044, 15.942], [10.409, 8.726, 17.723], [9.278, 3.915, 15.313], [5.239, 7.711, 17.308], [6.808, 3.819, 13.342], [0.095, 2.54, 15.825], [3.926, 1.189, 18.337], [5.351, 2.455, 17.107], [5.47, 1.6, 11.813], [1.755, 7.431, 17.702], [6.638, 7.632, 14.184], [6.014, 1.963, 13.729], [5.474, 4.394, 15.812], [7.246, 6.158, 17.22], [3.483, 4.966, 15.445], [4.508, 9.676, 12.357], [2.505, 0.948, 14.314], [5.485, 9.551, 16.005], [8.835, 6.03, 19.373], [0.082, 3.142, 17.895], [8.8, 8.75, 15.383]]}, "notes_on_the_results": {"known_limit": "Where our DFT code holds a lanthanide's 4f shell in the core, it uses pslibrary's PAW files with an added f projector. That projector was set by agreement with VASP, so a repeat in VASP isn't wholly independent. "}, "run_times": ["melt and quench of 2 cells with the learned potential PET-MAD, 64 runs (165 atoms): 2,145 to 5,283 s each on 4 vCPUs (AMD EPYC, Intel Xeon).", "r²SCAN relaxation in our DFT code, 126 runs (165 atoms): 118 to 1,327 s each on 16 vCPUs (AMD EPYC, Intel Xeon).", "HSE06 single point in our DFT code, 4 runs (165 atoms): 868 to 1,175 s each on 16 vCPUs (AMD EPYC, Intel Xeon)."]}